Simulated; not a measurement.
{"formula": "Sc11Fe4Ga9", "space_group": "Cmmm", "property": "Bader charges", "method": {"name": "r²SCAN, with Bader's analysis of the density", "program": "our DFT code", "known_error": "In our tests on over 100 crystals, our DFT code's and VASP's mean charges of an element differed by 0.01 e in the median, and by about 0.3 e at most, in perchlorates, where our DFT code's match a calculation with all the electrons."}, "notes": ["Sites are numbered by element in the order of the structure's list, and are given only where an element's atoms differ by 0.05 e or more.", "A Bader charge is not an oxidation state: in a salt it's usually smaller, and in an alloy it also counts how the atoms share the space.", "Our own script averages the atoms' charges, and gives any maximum of the density on a bond between two like atoms of a non-metal or metalloid to those atoms.", "Electrons between the atoms, as in an electride, count as an atom's unless the density has a maximum there.", "The remaining notes are on the crystal's structure and ground state.", "r²SCAN puts the magnetic metals Cr, Fe and Co too low in energy beside many of their compounds, so one that has been made can seem unstable, most of all where that element is among its competing phases.", "r²SCAN can give a metal moments that are too large, or that the real one lacks, and can choose the wrong order."], "structure": {"cell": {"a": 12.914, "b": 19.368, "c": 3.388}, "sites": [["Sc", "2a", 0, 0, 0], ["Sc", "4g", 0.2978, 0, 0], ["Sc", "4i", 0, 0.1651, 0], ["Sc", "4i", 0, 0.3669, 0], ["Sc", "8p", 0.2454, 0.169, 0], ["Fe", "8q", 0.1452, 0.4041, 0.5], ["Ga", "2c", 0.5, 0, 0.5], ["Ga", "8q", 0.1059, 0.2654, 0.5], ["Ga", "8q", 0.1463, 0.0721, 0.5]], "relaxed_in": "r²SCAN", "starting_structure": "a guess, made by putting other elements into a known structure and scaling its cell"}, "values": {"mean_charges_e": {"Sc": 1.4, "Fe": -1.16, "Ga": -1.19}, "charges_of_unlike_sites_e": {"Ga1": -0.72, "Ga2": -1.26, "Ga3": -1.25}, "mean_basin_volumes_Å3": {"Sc": 11.8, "Fe": 18.8, "Ga": 24.3}}, "ground_state": {"method": "r²SCAN", "program": "our DFT code", "energy_above_hull_meV_per_atom": 72, "magnetic_order": "antiferromagnetic"}, "run_times": {"this_property": ["Our DFT code, r²SCAN single point with Bader charges (48 atoms, 108 k-points, spin-polarised): 2.3 min on 16 vCPUs (AMD EPYC)."]}}